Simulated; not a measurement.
{"formula": "TiNb2", "space_group": "I4/mmm", "property": "plasma frequency and Fermi velocity", "method": {"name": "r²SCAN", "program": "The DFT code and BoltzTraP2 26.3.1", "known_error": "In our tests on 28 metals, its plasma frequencies missed the measured ones by 13% in the median and were mostly too high, most of all in the magnets Fe and FeSn, at 1.7 and 2.6 times the measured."}, "notes": ["BoltzTraP2 interpolated the bands from 338 irreducible k-points. The sums over the Fermi surface are at 300 K, without spin–orbit coupling. The plasma frequency is Drude's, unscreened. All electrons are taken to have one mean free path λ, which isn't calculated. Correlations that make electrons heavier are left out."], "values": {"plasma_frequency_eV": 5.96, "rms_fermi_velocity_1e5_m_per_s": 3.54, "resistivity_times_mean_free_path_1e-16_ohm_m2": 5.33, "lowest_plasma_frequency_eV": 4.82, "highest_plasma_frequency_eV": 6.46, "resistivity_times_mean_free_path_along_best_axis_1e-16_ohm_m2": 4.62, "resistivity_times_mean_free_path_along_worst_axis_1e-16_ohm_m2": 7.71}, "structure": {"cell": {"a": 3.308, "c": 9.693}, "sites": [["Ti", "2a", 0, 0, 0], ["Nb", "4e", 0, 0, 0.3282]], "relaxed_in": "r²SCAN", "starting_structure": "a calculated one from the Alexandria database"}, "ground_state": {"method": "r²SCAN", "program": "dft", "energy_above_hull_meV_per_atom": 55, "magnetic_order": "none"}, "notes_on_the_results": {"notes": ["The plasma frequency is 6.46 eV in the ab plane and 4.82 along c, with a root mean square of 5.96. On their own k-mesh, these sums have 1.92 states per eV and atom at the Fermi level.", "The resistivity times λ is 4.62 × 10⁻¹⁶ Ω m² in the ab plane and 7.71 along c, with a harmonic mean of 5.33."]}, "run_times": {"this_property": ["r²SCAN single point with band energies, 3 runs (3 atoms, 800 k-points): from 7 s (bands at 153 k-points) to 11 s (bands at 320 k-points) on 4 vCPUs, summing to 27 s.", "BoltzTraP2, band interpolation and Boltzmann transport, 2 runs (3 atoms, 5 bands): 6 s (153 irreducible k-points) and 6 s (338 irreducible k-points) on 4 vCPUs (AMD EPYC).", "Together these used 2.6 vCPU-minutes."]}}